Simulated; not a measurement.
{"formula": "PuCl3", "space_group": "P6_3/m", "property": "band gap", "method": {"name": "HSE06, without phonons or spin–orbit coupling", "program": "dft", "known_error": "We have no test on such magnets, and in our tests on four magnetic dioxides of actinides HSE06 missed the measured gap by 0.3 eV on average."}, "notes": ["The least direct gap is taken within one spin.", "Spin–orbit coupling, which is left out, splits a partly filled f shell, and may change this gap markedly.", "The remaining notes are on the crystal's structure and ground state.", "A partly filled 5f shell has several states in r²SCAN, and a calculation can end in one that is up to 0.1 eV per atom above the lowest, with another gap and another ranking of the magnetic orders.", "r²SCAN puts the filled 5f levels of plutonium too high and the empty ones too low, so the real gap may be much wider than r²SCAN's, as it was by 1.5 to 2 eV in our tests of three dioxides.", "r²SCAN can choose the wrong magnetic order, or give one to a crystal that really has none."], "caution": "The crystal's structure or ground state is in some doubt; see the notes after the results.", "structure": {"cell": {"a": 7.412, "c": 4.284}, "sites": [["Pu", "2c", "1/3", "2/3", 0.25], ["Cl", "6h", 0.3895, 0.0853, 0.25]], "relaxed_in": "r²SCAN", "starting_structure": "a measured one from the Crystallography Open Database"}, "values": {"band_gap_eV": 3.2, "gap_type": "indirect", "valence_top_at": "M", "conduction_bottom_at": "L", "least_direct_gap_eV": 3.26, "least_direct_gap_at": "M", "band_gap_with_spin_orbit_eV": null}, "ground_state": {"method": "r²SCAN", "program": "dft", "energy_above_hull_meV_per_atom": 0, "band_gap_eV": 0.74, "band_gap_with_spin_orbit_eV": 0.6, "magnetic_order": "ferromagnetic", "kind_of_order_is_decided_in_this_method": false}, "notes_on_the_results": {"notes": ["Both edges belong to the majority spin.", "HSE06 with spin–orbit coupling isn't set up here for magnets. The change that the coupling makes in r²SCAN would leave a gap of 3.07 eV, but what it does to this partly filled shell there needn't hold in HSE06.", "The remaining notes are on the crystal's structure and ground state.", "The ground state's moments on plutonium are the spins alone, without the orbital moments that spin–orbit coupling brings. The real moments on plutonium, and their order, may be quite different, or they may vanish.", "A distortion to a lower symmetry strains the crystal by up to 0.7% and shifts atoms by up to 0.04 Å, which is averaged out in the structure that is given."]}, "run_times": {"this_property": ["HSE06 single point with band energies, 2 runs (8 atoms, 45 k-points, bands at 10 k-points, spin-polarised): 2.5 to 3.0 min each on 16 vCPUs (AMD EPYC).", "PBEsol+U single point, 2 runs (8 atoms, 12 k-points, spin-polarised): 8 to 14 s each on 4 vCPUs (AMD EPYC).", "PBEsol+U search for the lowest filling of the orbitals (8 atoms, 12 k-points, spin-polarised, light settings): 36 s on 4 vCPUs (AMD EPYC).", "Together these used 93 vCPU-minutes."]}}